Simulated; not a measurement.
{"formula": "Sr2ZnPdO5", "space_group": "Cmc2_1", "property": "spin–orbit splittings at the band edges", "method": {"name": "r²SCAN with spin–orbit coupling", "program": "dft", "known_error": "In our tests on 11 semiconductors with no atom heavier than tellurium, r²SCAN's split-off energies were typically 5% under the measured ones (in Carrier and Wei, arXiv:cond-mat/0403409), while its gaps are usually too narrow, and its spin splittings have had only one test against measurement (Sakano et al., arXiv:1205.3005)."}, "notes": ["The bands, and so the gap, were made self-consistent with spin–orbit coupling, with no atom moved.", "Coordinates of k are in the reciprocal axes of the conventional cell.", "The remaining notes are on the crystal's structure and ground state.", "The gap of an oxide of Zn, Cd, In or tetravalent Sn in r²SCAN is often half the real one."], "structure": {"cell": {"a": 3.28, "b": 14.184, "c": 10.296}, "sites": [["Sr", "4a", 0, 0.0998, 0], ["Sr", "4a", 0, 0.1297, 0.3717], ["Zn", "4a", 0, 0.4496, 0.2193], ["Pd", "4a", 0, 0.2174, 0.6521], ["O", "4a", 0, 0.0723, 0.6232], ["O", "4a", 0, 0.2745, 0.0289], ["O", "4a", 0, 0.2989, 0.2735], ["O", "4a", 0, 0.358, 0.678], ["O", "4a", 0, 0.4989, 0.3881]], "relaxed_in": "r²SCAN", "starting_structure": "a calculated one from the Alexandria database"}, "values": {"r²SCAN_gap_without_the_coupling_eV": 0.69, "r²SCAN_gap_with_the_coupling_eV": 0.69, "valence_top_at": "zone-boundary point k = (0, 1, 0)", "conduction_bottom_at": "near k = (0.35, 0.98, 0)", "valence_spin_splitting_meV": 0, "valence_spin_splitting_coefficient_α_eV_Å": "under 0.05", "conduction_spin_splitting_meV": 0}, "ground_state": {"method": "r²SCAN", "program": "dft", "energy_above_hull_meV_per_atom": 63, "magnetic_order": "none"}, "notes_on_the_results": {"notes": ["Without the coupling, neither edge is a threefold level that lies clear of the other bands, so no split-off energy is given.", "Spins at the valence edge: the band's two branches lie within 1 meV of each other. Near the zone-boundary point k = (0, 1, 0) they have no splitting that is linear in k, or one with a coefficient under 0.05 eV Å. The fit gives about 0.034, which is too small to be resolved here.", "Spins at the conduction edge: the band's two branches lie within 1 meV of each other. The edge is a valley away from the k-points at which time reversal makes them meet, so it has no linear coefficient. Of such points the band comes nearest to the edge at the zone-boundary point k = (0.5, 0.5, 0), 262 meV higher, near which its branches part by 2αk, with α of 0.17 eV Å roughly along [1 0 0] and next to nothing across it."]}, "run_times": {"this_property": ["r²SCAN+SOC single point with band energies (18 atoms, 80 k-points, with a search for the band edges over many further k-points): 84 s on 16 vCPUs (AMD EPYC)."]}}